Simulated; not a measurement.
{"formula": "MgCd4Se5", "space_group": "R3m", "property": "Raman spectrum", "method": {"name": "harmonic modes at Γ, from force constants by displacements in r²SCAN+rVV10, and Born charges and Raman tensors by perturbation theory in r²SCAN, with Placzek's formula for a powder's areas at 532 nm and 300 K, off resonance", "program": "The DFT code, with our own scripts for the modes, their symmetries and their areas", "known_error": "In our tests on 40 insulators, half of 110 measured Raman lines were met within 1.4%, and nine in ten within 7%; the line of largest area was the one that is measured strongest in 8 of 10 crystals (whose spectra we took from memory), and no efficiency was set against a measured one."}, "notes": ["Strongest means of largest area. Widths aren't calculated, and a narrow line may stand taller.", "Only a few kinds of bond are examined in naming a mode's motion, so it may also stretch others.", "Stability away from Γ wasn't calculated.", "The remaining notes are on the crystal's structure and ground state.", "The gap in r²SCAN+rVV10 is typically 20 to 30% too narrow, by our tests."], "caution": "Some of these results are doubtful; see the notes after them.", "structure": {"cell": {"a": 4.292, "c": 52.504}, "sites": [["Mg", "3a", 0, 0, 0], ["Cd", "3a", 0, 0, 0.1998], ["Cd", "3a", 0, 0, 0.3982], ["Cd", "3a", 0, 0, 0.6005], ["Cd", "3a", 0, 0, 0.7991], ["Se", "3a", 0, 0, 0.1495], ["Se", "3a", 0, 0, 0.3478], ["Se", "3a", 0, 0, 0.5503], ["Se", "3a", 0, 0, 0.7488], ["Se", "3a", 0, 0, 0.9512]], "relaxed_in": "r²SCAN+rVV10", "starting_structure": "a calculated one from the Alexandria database"}, "values": {"lines_allowed_by_symmetry": 18, "strongest_line_cm-1": 68, "strongest_line_percent_of_area": 24, "strongest_line_efficiency_1e-9_per_cm_per_sr": 54, "total_efficiency_1e-9_per_cm_per_sr": 230, "lines": [{"frequency_cm-1": 24, "symmetry": "E", "area_percent_of_strongest": null, "kinetic_energy_and_motion": "Cd 62%, Se 38%"}, {"frequency_cm-1": 25, "symmetry": "E", "area_percent_of_strongest": null, "kinetic_energy_and_motion": "Cd 56%, Se 42%"}, {"frequency_cm-1": 31, "symmetry": "E", "area_percent_of_strongest": null, "kinetic_energy_and_motion": "Cd 65%, Se 35%"}, {"frequency_cm-1": 42, "symmetry": "E", "area_percent_of_strongest": null, "kinetic_energy_and_motion": "Se 66%, Mg 18%, Cd 16%"}, {"frequency_cm-1": 68, "symmetry": "A1", "area_percent_of_strongest": 100, "kinetic_energy_and_motion": "Cd 63%, Se 37%"}, {"frequency_cm-1": 78, "symmetry": "A1", "area_percent_of_strongest": 4, "kinetic_energy_and_motion": "Cd 50%, Se 45%"}, {"frequency_cm-1": 118, "symmetry": "A1", "area_percent_of_strongest": 23, "kinetic_energy_and_motion": "Cd 78%, Se 22%"}, {"frequency_cm-1": 138, "symmetry": "A1", "area_percent_of_strongest": 20, "kinetic_energy_and_motion": "Se 57%, Cd 35%"}, {"frequency_cm-1": 170, "symmetry": "E", "area_percent_of_strongest": 79, "kinetic_energy_and_motion": "Se 60%, Cd 40%; stretches Cd–Se"}, {"frequency_cm-1": 171, "symmetry": "E", "area_percent_of_strongest": 17, "kinetic_energy_and_motion": "Se 62%, Cd 38%; stretches Cd–Se"}, {"frequency_cm-1": 174, "symmetry": "E", "area_percent_of_strongest": 10, "kinetic_energy_and_motion": "Se 64%, Cd 36%; stretches Cd–Se"}, {"frequency_cm-1": 176, "symmetry": "A1", "area_percent_of_strongest": 14, "kinetic_energy_and_motion": "Se 66%, Cd 32%; stretches Cd–Se"}, {"frequency_cm-1": 177, "symmetry": "E", "area_percent_of_strongest": 4, "kinetic_energy_and_motion": "Se 65%, Cd 35%; stretches Cd–Se"}, {"frequency_cm-1": 190, "symmetry": "A1", "area_percent_of_strongest": 61, "kinetic_energy_and_motion": "Se 77%, Cd 23%; stretches Cd–Se"}, {"frequency_cm-1": 195, "symmetry": "A1", "area_percent_of_strongest": 16, "kinetic_energy_and_motion": "Se 70%, Cd 29%; stretches Cd–Se"}, {"frequency_cm-1": 203, "symmetry": "A1", "area_percent_of_strongest": 20, "kinetic_energy_and_motion": "Se 63%, Cd 37%; stretches Cd–Se"}, {"frequency_cm-1": 267, "symmetry": "E", "area_percent_of_strongest": 12, "kinetic_energy_and_motion": "Mg 76%, Se 24%; stretches Mg–Se"}, {"frequency_cm-1": 304, "symmetry": "A1", "area_percent_of_strongest": 40, "kinetic_energy_and_motion": "Mg 82%, Se 17%; stretches Mg–Se"}], "optical_modes_by_where_symmetry_allows_them": {"Raman and infrared": "9A1 + 9E"}, "mean_electronic_permittivity": 5.95}, "ground_state": {"method": "r²SCAN+rVV10", "program": "dft", "energy_above_hull_meV_per_atom": 7, "magnetic_order": "none"}, "notes_on_the_results": {"notes": ["Its lines under 50 cm⁻¹ aren't counted among the strongest, in the shares or in the efficiencies. They lie close to the laser's own line, and their areas go nearly as the inverse square of an unsure frequency. As calculated, and in percent of the strongest line above 50 cm⁻¹, those areas are 120 at 24, 5 at 25, 39 at 31 and 492 at 42 cm⁻¹.", "The line at 170 cm⁻¹ is 79% as strong as the strongest, so the calculation's error could make them change places.", "In the vibration at 68 cm⁻¹, with the largest move of an atom taken as 0.1 Å, the first-order changes of length include +0.02 to +0.04 Å for Mg–Se (2.56 to 2.59 Å long, and changing most at 2.56) and −0.04 to +0.02 Å for Cd–Se (2.64 to 2.65 Å long).", "For the three strongest lines above 50 cm⁻¹, the sites with at least 15% of the kinetic energy are: Cd2 (24%) and Cd3 (23%) in the A1 line at 68 cm⁻¹; Se5 (18%), Se3 (17%) and Se1 (15%) in the E line at 170 cm⁻¹; Se4 (34%) and Se2 (31%) in the A1 line at 190 cm⁻¹. An element's sites are numbered in the structure's order.", "With a least direct gap of only 1.28 eV in r²SCAN+rVV10, the Raman strengths are rough, and in our test a gap of 1.2 eV gave ZnO the wrong strongest line. They grow fast as a gap narrows, so any error in the gap shows in them, and a laser of 2.33 eV that is near the real gap, or above it, gives other strengths, by resonance.", "Polar modes are given at their transverse frequencies, with only the Raman area that is scattered within about 15 cm⁻¹ of those. Their longitudinal and oblique waves scatter at other frequencies, up to 318 cm⁻¹, and are left out of the lines, the total and the shares."]}, "run_times": {"this_property": ["r²SCAN+rVV10 finite-difference Γ-point phonons with their ground state (10 atoms, 100 k-points): 87 s on 16 vCPUs (AMD EPYC).", "r²SCAN DFPT permittivity and Born charges with their ground state (10 atoms, 100 k-points, 675-point k-mesh for the density and further k-points of its own for the field's response): 94 s on 16 vCPUs (AMD EPYC).", "r²SCAN DFPT Raman tensors and χ⁽²⁾ with their ground state (10 atoms, 49 k-points, 392-point k-mesh for the density and further k-points of its own for the field's response): 10 min on 16 vCPUs (AMD EPYC).", "Together these used 3.6 vCPU-hours."]}}